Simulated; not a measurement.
{"formula": "Be2FeF6", "space_group": "C2/c", "property": "refractive index and optical absorption", "method": {"name": "r²SCAN+U by independent particles, moved to HSE06's gap, without excitons, local fields, phonons or spin–orbit coupling", "program": "dft", "known_error": "We have no test on magnets, and in our tests on 54 other crystals with direct gaps over 1.2 eV, it missed the refractive index measured below the gap by 3% on average."}, "notes": ["In a magnet one shift for all transitions is crude, and those within an ion's own shell, which colour many such crystals, are missing.", "The onsets share the error of HSE06's gap. In our tests on 44 magnetic insulators of 3d metals, HSE06 missed the measured gap, mostly an edge of absorption, by 0.7 eV on average, and was usually too wide.", "Coordinates of k are in the reciprocal axes of the conventional cell.", "The remaining notes are on the crystal's structure and ground state.", "In our tests on five chlorides and bromides, the gap in r²SCAN with a U was up to 1.5 eV too narrow. We have tested no fluoride, whose gap may be several eV too narrow.", "r²SCAN+U can choose the wrong magnetic order, or give one to a crystal that really has none."], "caution": "Some of these results are doubtful; see the notes after them.", "structure": {"cell": {"a": 9.456, "b": 8.967, "c": 5.156, "beta": 108.17}, "sites": [["Be", "8f", 0.1977, 0.0799, 0.2314], ["Fe", "4e", 0, 0.3889, 0.25], ["F", "8f", 0.1258, 0.4322, 0.6632], ["F", "8f", 0.1462, 0.2414, 0.1953], ["F", "8f", 0.144, 0.0061, 0.4576]], "relaxed_in": "r²SCAN+U (U = 2.5 eV on Fe)", "starting_structure": "a calculated one from the Alexandria database"}, "values": {"refractive_index_at_long_wavelengths": 1.4, "electronic_permittivity": 1.95, "refractive_index_at_589_nm": 1.4, "refractive_index_at_589_nm_by_polarisation": {"along b": 1.4, "at 34° from c": 1.4, "at 15° from a": 1.41}, "birefringence_at_long_wavelengths": 0.011, "birefringence_at_589_nm": 0.011, "abbe_number": 97, "onset_of_direct_absorption_at_1_per_μm_eV": 4.58, "onset_above_band_gap_eV": 0.39, "onset_of_direct_absorption_at_10_per_μm_eV": 8.65, "direct_absorption_at_589_nm_per_μm": 0, "efficiency_of_an_ideal_solar_cell_0.5_μm_thick_by_direct_absorption_percent": 0.0}, "ground_state": {"method": "r²SCAN+U", "program": "dft", "energy_above_hull_meV_per_atom": 26, "magnetic_order": "ferromagnetic", "kind_of_order_is_decided_in_this_method": false}, "notes_on_the_results": {"notes": ["Every transition is moved up by 0.80 eV, which makes the least direct gap 4.19 eV, as in HSE06. That is also its band gap.", "The transition across r²SCAN+U's least direct gap, at the zone-boundary point k = (0.5, 0.5, 0), is forbidden or nearly so: its Kane energy 2|p|²/m is under 0.01 eV. No transition at that point up to 3.0 eV higher has a mean Kane energy of 1 eV.", "Direct absorption that is under 1 per μm, but can still matter in a thick piece, begins at the least direct gap of 4.19 eV.", "Some polarisation reaches 1 per μm at 4.50 eV, but from 4.66 to 7.96 eV none does, and only at 8.08 eV do they all. The first polarisation lies along b and the last at 10° from c, 90° apart. In between, the strongest absorption falls back to 0.00 per μm, at 4.78 eV.", "A weaker band lies below the main absorption, and the onset at 1 per μm may be either's.", "The remaining notes are on the crystal's structure and ground state.", "The magnetic order is undecided, since the lowest states are too close to rank with confidence."]}, "run_times": {"this_property": ["HSE06 single point with band energies (18 atoms, 30 k-points, bands at 6 k-points, spin-polarised): 47 s on 16 vCPUs (Intel Xeon).", "r²SCAN+U single point with independent-particle optics (18 atoms, 224 k-points, 112-point k-mesh for the optics, 124 bands, k·p interpolation between the k-points, spin-polarised): 64 s on 16 vCPUs (Intel Xeon).", "r²SCAN+U single point with independent-particle optics (18 atoms, 224 k-points, 1 k-point for the optics, 37 empty bands, spin-polarised): 47 s on 16 vCPUs (Intel Xeon).", "Together these used 42 vCPU-minutes."]}}